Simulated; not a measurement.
{"formula": "La2RuCu3Sn4", "space_group": "P-4m2", "property": "electric field gradients and quadrupole couplings", "method": {"name": "r²SCAN", "program": "dft", "known_error": "In our tests on 74 crystals, none a known magnet or with a U, 83 quadrupole couplings lay typically 10% from the measured ones, but small ones can be far off, and in four salts with nearly degenerate d orbitals Fe's Mössbauer splittings were mostly 1.6 to 3 times too large."}, "notes": ["Spin–orbit coupling is left out, which can move the gradients at and beside Sn. In our tests it moved some heavy elements' by next to nothing, and Bi's in Bi₂Se₃ by over half.", "The gradients are those of the magnetic state, whose order, uneven filling of the orbitals or slight distortion can give a site a gradient or an asymmetry that the structure's symmetry forbids. An NQR line leaves out the hyperfine field of that order, which would split it.", "The remaining notes are on the crystal's structure and ground state.", "The magnetic orders were compared without spin–orbit coupling, which is strong on Ru, and can change which is lowest."], "caution": "Some of these results are doubtful; see the notes after them.", "structure": {"cell": {"a": 4.508, "c": 10.668}, "sites": [["La", "2g", 0, 0.5, 0.2423], ["Ru", "1a", 0, 0, 0], ["Cu", "1b", 0.5, 0.5, 0], ["Cu", "2g", 0, 0.5, 0.6316], ["Sn", "1c", 0.5, 0.5, 0.5], ["Sn", "1d", 0, 0, 0.5], ["Sn", "2g", 0, 0.5, 0.8714]], "relaxed_in": "r²SCAN", "starting_structure": "a calculated one from the Alexandria database"}, "values": {"sites": null}, "ground_state": {"method": "r²SCAN", "program": "dft", "energy_above_hull_meV_per_atom": 53, "magnetic_order": "antiferromagnetic"}, "notes_on_the_results": {"notes": ["The gradients are for atoms at rest. Vzz is the tensor's principal value of largest size, in 10²¹ V/m², and η its asymmetry. C_Q is the size of eQVzz/h, for ⁶³Cu, which has spin 3/2 and Q = −220 mb (Stone, IAEA, INDC(NDS)-0833, 2021). A site's number counts its element's sites in the structure's order. None is given as a value, since a gradient at Cu didn't settle.", "At Cu1, Vzz = +0.67 along c and η = 0, so ⁶³Cu has C_Q = 3.56 MHz and its NQR line at 1.78 MHz.", "The gradient at Cu2 didn't settle, since its Vzz of about −0.18 changes by 0.21 on a coarser mesh of k-points.", "By Löwdin's projections, Cu1's d orbitals hold 9.73 electrons, and dxy + dx²−y² − (dxz + dyz)/2 − dz² is 0.00, with z along the axis of Vzz. These counts move charge from anions to cations, so they compare only between sites with like neighbours, and to about 0.03 electron. A positive imbalance makes Vzz more positive, but uneven p orbitals, which aren't counted, often outweigh it.", "Vzz at other sites: La −3.01, Ru −6.69, Sn1 −17.4, Sn2 −16.8, Sn3 −7.16.", "At another element's site that isn't called unsure, a coarser mesh of k-points may change the gradient by up to a quarter, or by 0.04 × 10²¹ V/m² where it is small.", "The remaining notes are on the crystal's structure and ground state.", "Only some starts reach its moments, and DFT often gives such a metal moments that the real one lacks, so this one's may not be real."]}, "run_times": {"this_property": ["r²SCAN single point with electric field gradients, 2 runs (20 atoms, spin-polarised): 61 s (243 k-points) and 90 s (400 k-points) on 16 vCPUs (AMD EPYC).", "r²SCAN single point (20 atoms, 243 k-points, spin-polarised): 77 s on 16 vCPUs (AMD EPYC).", "Together these used 61 vCPU-minutes."]}}